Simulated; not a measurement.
{"material": "amorphous Si₆₃N₁₉H₁₀O₈ at 2.493 g/cm³", "family": "covalent amorphous films", "design": {"base": "Si", "second": "O", "second_percent": 8, "third": "H", "third_percent": 10, "fourth": "N", "fourth_percent": 19, "packing": 100}, "nominal_atomic_percent": {"H": 10.0, "N": 19.0, "O": 8.0, "Si": 63.0}, "method": "One cell of this glass, which learned potentials quenched from the melt and DFT then relaxed. One cell's values scatter about the glass's. Springs hindered gas molecules from forming while it was hot, and O from bonding to C or H. The density is an input. So fast a quench leaves far more dangling bonds than a real film has, and the composition may really crystallise or unmix. VASP then calculated the cells in r²SCAN+rVV10 at one k-point, without spin. A cell counts as relaxed if no force is over 0.15 eV/Å. A learned potential proposes how the ions follow a strain or a field, and directions in which it slides are pinned. That can leave one cell's modulus a fifth too high. The moduli are Voigt's averages, an upper bound. Neighbours are counted within 0.4 Å of the sum of their covalent radii but not across four-membered rings, and their means are over the atoms other than hydrogen. The mean bond length averages each kind of bond's median, and leaves out bonds to hydrogen. The formation energy is from the elements' crystals and molecules, whose runs had their own cutoff and k-meshes, with no correction. The electrons' responses are plain r²SCAN's. The spectrum is of independent electrons on a finer mesh, with the empty bands raised by HSE06's shift. The index is at 633 nm, from ε∞ in a finite field, with that spectrum's dispersion. A defect's absorption can pull a cell's index below √ε∞.", "check_against_measurements": {"summary": "Against measurements on deposited films, at their measured densities, this method's mean error, and its root-mean-square error in a change, were: Young's modulus 15% high and 31% (9 cases, and 4 with no value); index 31% high and 76% (10 cases, and 7 with no value); dielectric constant κ 4% low and 23% (13 cases, and 1 with no value). Over amorphous materials of all sorts, they were 1% high and 2% for 50 bond lengths, and 1% high and 13% for 53 coordination numbers. The index did no better than predicting no change. No formation energy or thermal conductivity was compared.", "properties": {"Young's modulus": {"bar": "missed, with an error in a change of 31%, against a bar of 22% and 143% for predicting no change", "least_change_taken_as_resolved": "37%"}, "dielectric constant κ": {"bar": "missed, with an error in a change of 23%, against a bar of 15% and 40% for predicting no change", "least_change_taken_as_resolved": "27%"}, "mean bond length": {"bar": "missed, with an error in a change of 2.7% among films, against a bar of 2% and 22% for predicting no change", "least_change_taken_as_resolved": "4%"}, "mean coordination number": {"bar": "missed, with an error in a change of 13% (15% among films), against a bar of 10% and 69% for predicting no change", "least_change_taken_as_resolved": "17%"}}, "failed": {"refractive index": "an error in a change of 76%, against a bar of 3.5% and 18% for predicting no change"}}, "atoms_in_the_cell": {"H": 11, "N": 21, "O": 9, "Si": 70}, "density_g_per_cm3": 2.493, "youngs_modulus_gpa": 135.863, "mean_coordination": 3.59, "mean_bond_length_angstrom": 2.062, "formation_energy_ev_per_atom": -0.511, "pressure_gpa": 0.702, "bulk_modulus_gpa": 85.344, "shear_modulus_gpa": 55.02, "failures": [], "structure_from_the_learned_potential": {"cubic_cell_side_angstrom": 11.717, "positions_angstrom": {"H": [[9.419, 8.26, 9.783], [0.664, 9.348, 1.685], [7.477, 7.113, 5.681], [7.837, 4.421, 3.374], [5.834, 1.445, 3.707], [9.273, 2.766, 2.228], [0.777, 6.889, 5.958], [7.706, 6.072, 11.09], [8.391, 7.242, 3.631], [6.675, 0.342, 9.093], [4.69, 3.331, 9.123]], "N": [[9.304, 5.507, 1.332], [5.188, 11.678, 1.286], [2.625, 4.016, 1.037], [10.175, 10.942, 9.295], [10.05, 8.716, 5.075], [0.602, 11.504, 10.935], [2.869, 9.623, 10.258], [9.075, 9.604, 2.64], [10.868, 7.409, 2.807], [6.648, 6.444, 1.737], [0.184, 4.864, 2.026], [0.229, 8.943, 9.978], [1.152, 2.337, 10.106], [3.518, 1.799, 2.51], [8.004, 0.375, 2.277], [4.867, 5.318, 11.674], [2.3, 3.974, 3.782], [4.71, 2.626, 0.017], [10.057, 10.153, 11.639], [7.065, 3.833, 0.946], [0.702, 2.022, 1.125]], "O": [[2.885, 4.476, 10.111], [9.916, 1.302, 11.14], [11.418, 7.012, 0.313], [8.67, 8.0, 0.595], [6.726, 3.217, 9.98], [7.06, 1.263, 11.637], [7.461, 10.354, 0.448], [4.821, 4.342, 2.524], [2.881, 0.745, 0.015]], "Si": [[3.994, 7.323, 4.89], [5.814, 4.995, 1.378], [2.24, 2.943, 5.196], [6.31, 9.384, 6.03], [4.17, 2.226, 8.318], [4.105, 1.28, 0.946], [3.364, 3.535, 2.523], [4.414, 6.286, 8.245], [6.402, 2.736, 11.479], [7.311, 5.698, 6.149], [3.544, 8.331, 1.656], [10.89, 4.083, 4.807], [3.711, 4.076, 11.44], [4.731, 6.666, 10.551], [1.004, 5.114, 3.561], [1.329, 10.301, 9.839], [10.873, 6.184, 1.602], [2.963, 11.221, 5.748], [0.354, 0.956, 2.488], [1.474, 11.552, 7.665], [5.821, 7.995, 1.713], [0.84, 8.244, 6.627], [5.986, 8.609, 10.994], [4.491, 9.922, 9.68], [10.116, 8.236, 6.746], [7.97, 5.859, 8.422], [8.078, 2.219, 5.62], [8.236, 9.56, 7.406], [1.368, 3.756, 7.183], [2.393, 5.245, 8.677], [0.175, 3.789, 10.474], [1.356, 1.235, 11.427], [7.117, 8.111, 8.959], [4.961, 5.423, 6.109], [5.249, 11.437, 6.325], [6.893, 0.07, 1.0], [0.174, 1.882, 4.655], [3.049, 8.915, 6.304], [10.592, 11.605, 10.845], [5.923, 1.608, 5.18], [2.711, 0.381, 3.307], [5.268, 0.194, 8.617], [10.767, 3.919, 7.093], [4.89, 8.519, 7.795], [0.239, 5.831, 9.274], [9.586, 1.071, 2.675], [11.331, 11.676, 6.055], [9.516, 8.176, 3.545], [9.08, 2.232, 7.69], [2.316, 7.137, 3.31], [0.668, 7.461, 10.783], [8.054, 6.517, 0.73], [0.918, 3.777, 0.911], [2.874, 8.068, 11.155], [9.301, 0.43, 4.859], [6.026, 9.426, 3.646], [8.178, 3.649, 9.316], [4.316, 10.544, 2.409], [10.174, 6.082, 7.777], [8.804, 3.86, 1.112], [1.855, 1.975, 8.538], [11.623, 9.566, 4.95], [9.78, 2.968, 10.923], [9.58, 11.538, 7.797], [8.539, 4.293, 4.682], [8.851, 9.581, 0.937], [8.034, 10.76, 3.463], [10.302, 9.388, 10.07], [4.397, 3.059, 6.102], [0.529, 8.546, 2.933]]}}, "structure_relaxed_by_dft": {"cubic_cell_side_angstrom": 11.717, "positions_angstrom": {"H": [[9.41, 8.249, 9.781], [0.603, 9.398, 1.666], [7.6, 7.118, 5.706], [7.844, 4.4, 3.362], [5.837, 1.475, 3.712], [9.299, 2.788, 2.232], [0.794, 6.888, 6.035], [7.729, 6.08, 11.028], [8.374, 7.169, 3.658], [6.728, 0.359, 9.06], [4.685, 3.433, 9.086]], "N": [[9.324, 5.48, 1.273], [5.157, 11.629, 1.317], [2.631, 4.003, 1.034], [10.196, 10.945, 9.298], [10.029, 8.693, 5.086], [0.595, 11.51, 10.934], [2.874, 9.614, 10.274], [9.005, 9.564, 2.668], [10.837, 7.416, 2.793], [6.68, 6.414, 1.703], [0.202, 4.897, 2.01], [0.222, 8.951, 9.993], [1.172, 2.34, 10.107], [3.499, 1.79, 2.526], [7.946, 0.348, 2.307], [4.889, 5.284, 11.647], [2.33, 4.031, 3.767], [4.704, 2.595, 0.019], [10.014, 10.175, 11.635], [7.083, 3.796, 0.921], [0.675, 2.038, 1.107]], "O": [[2.866, 4.49, 10.12], [9.913, 1.329, 11.1], [11.426, 7.054, 0.322], [8.692, 7.989, 0.577], [6.707, 3.167, 9.967], [7.038, 1.216, 11.643], [7.442, 10.326, 0.485], [4.848, 4.323, 2.503], [2.865, 0.727, 0.034]], "Si": [[4.094, 7.442, 4.778], [5.843, 4.967, 1.353], [2.243, 3.014, 5.193], [6.382, 9.484, 6.066], [4.196, 2.277, 8.319], [4.094, 1.251, 0.963], [3.381, 3.535, 2.52], [4.406, 6.311, 8.208], [6.393, 2.695, 11.476], [7.353, 5.704, 6.13], [3.528, 8.23, 1.627], [10.927, 4.09, 4.795], [3.714, 4.056, 11.438], [4.71, 6.649, 10.545], [1.03, 5.167, 3.54], [1.333, 10.298, 9.843], [10.868, 6.197, 1.585], [2.981, 11.197, 5.806], [0.337, 0.967, 2.469], [1.512, 11.52, 7.712], [5.823, 7.953, 1.72], [0.841, 8.286, 6.618], [5.965, 8.582, 11.028], [4.503, 9.95, 9.715], [10.128, 8.205, 6.757], [7.952, 5.862, 8.428], [8.102, 2.207, 5.608], [8.285, 9.596, 7.433], [1.37, 3.75, 7.202], [2.391, 5.252, 8.675], [0.201, 3.793, 10.465], [1.347, 1.231, 11.427], [7.125, 8.162, 8.982], [4.982, 5.485, 6.063], [5.258, 11.498, 6.348], [6.853, 0.033, 1.02], [0.239, 1.911, 4.631], [3.056, 8.914, 6.297], [10.587, 11.614, 10.85], [5.93, 1.658, 5.182], [2.672, 0.37, 3.324], [5.295, 0.239, 8.648], [10.769, 3.895, 7.083], [4.952, 8.556, 7.835], [0.235, 5.834, 9.281], [9.54, 0.968, 2.696], [11.337, 0.014, 6.0], [9.479, 8.138, 3.562], [9.083, 2.25, 7.693], [2.266, 7.218, 3.343], [0.663, 7.46, 10.775], [8.074, 6.505, 0.681], [0.924, 3.789, 0.912], [2.863, 8.035, 11.141], [9.264, 0.339, 4.874], [5.87, 9.253, 3.738], [8.14, 3.647, 9.306], [4.263, 10.482, 2.433], [10.167, 6.055, 7.801], [8.822, 3.826, 1.096], [1.885, 1.95, 8.545], [11.576, 9.611, 4.932], [9.781, 2.989, 10.881], [9.621, 11.574, 7.814], [8.578, 4.279, 4.653], [8.84, 9.565, 0.957], [7.93, 10.7, 3.503], [10.293, 9.385, 10.082], [4.405, 3.116, 6.093], [0.46, 8.603, 2.919]]}}, "run_times": ["melt and quenches on learned NEPs in LAMMPS, and an anneal on PET-MAD-S 1.6, 6 runs (109 to 111 atoms): 4,885 to 5,102 s each on 4 vCPUs (AMD EPYC).", "r²SCAN+rVV10 relaxation in VASP, 6 runs (109 to 111 atoms): 601 to 2,255 s each on 16 vCPUs (AMD EPYC).", "r²SCAN response to a field in VASP, 4 runs (109 to 111 atoms): 1,750 to 3,831 s each on 16 vCPUs (AMD EPYC).", "a step, with no result: 6,689 s on 16 vCPUs (AMD EPYC).", "r²SCAN+rVV10 force constants in VASP, 4 runs (109 to 111 atoms): 653 to 1,006 s each on 16 vCPUs (AMD EPYC).", "r²SCAN+rVV10 elastic constants in VASP, 6 runs (109 to 111 atoms): 1,196 to 1,731 s each on 16 vCPUs (AMD EPYC).", "HSE06 levels in VASP, 4 runs (109 to 111 atoms): 114 to 180 s each on 16 vCPUs (AMD EPYC, Intel Xeon).", "r²SCAN optical spectrum in VASP, 4 runs (109 to 111 atoms): 490 to 871 s each on 16 vCPUs (AMD EPYC)."]}